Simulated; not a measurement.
{"formula": "CoFe(PO4)2", "space_group": "P1", "property": "band gap", "method": {"name": "HSE06, without phonons or spin–orbit coupling", "program": "dft", "known_error": "In our tests on 44 magnetic insulators of 3d metals, HSE06 missed the measured gap, mostly an edge of absorption, by 0.7 eV on average, and was usually too wide."}, "notes": ["The least direct gap is taken within one spin.", "HSE06 can hold up moments and open a false gap in a compound that is really a metal, as many with one d electron or a mixed valence are.", "Coordinates of k are in the reciprocal axes of the conventional cell.", "The remaining notes are on the crystal's structure and ground state.", "r²SCAN+U can choose the wrong magnetic order, or give one to a crystal that really has none.", "With a U, an order of the d orbitals can distort a crystal far more than it really does."], "caution": "The crystal's structure or ground state is in some doubt; see the notes after the results.", "values": {"band_gap_eV": 1.72, "gap_type": "between opposite spins", "valence_top_at": "zone-boundary point k = (0.5, 0.5, 0.5)", "conduction_bottom_at": "Γ", "least_direct_gap_eV": 1.79, "least_direct_gap_at": "zone-boundary point k = (0, 0.5, 0)", "sizes_of_the_largest_moments_within_atomic_spheres_μB": {"Fe": 4.01, "Co": 3.16, "O": 0.11}}, "structure": {"cell": {"a": 8.273, "b": 8.296, "c": 8.314, "alpha": 62.08, "beta": 62.14, "gamma": 62.23}, "sites": [["Co", "1a", 0, 0, 0], ["Co", "1a", 0.1445, 0.1454, 0.1435], ["Co", "1a", 0.6472, 0.6464, 0.6451], ["Fe", "1a", 0.2916, 0.2913, 0.2899], ["Fe", "1a", 0.5017, 0.5, 0.4994], ["Fe", "1a", 0.7927, 0.7926, 0.7903], ["P", "1a", 0.0988, 0.6943, 0.3942], ["P", "1a", 0.1949, 0.5993, 0.8949], ["P", "1a", 0.3954, 0.0971, 0.6932], ["P", "1a", 0.6006, 0.8968, 0.1934], ["P", "1a", 0.6945, 0.3967, 0.0958], ["P", "1a", 0.8975, 0.1942, 0.5974], ["O", "1a", 0.0413, 0.6431, 0.8173], ["O", "1a", 0.0521, 0.2065, 0.3945], ["O", "1a", 0.0853, 0.8971, 0.2392], ["O", "1a", 0.1424, 0.5382, 0.3208], ["O", "1a", 0.1524, 0.754, 0.9704], ["O", "1a", 0.2059, 0.396, 0.0493], ["O", "1a", 0.2392, 0.0828, 0.8952], ["O", "1a", 0.2544, 0.6526, 0.4684], ["O", "1a", 0.3235, 0.1395, 0.5362], ["O", "1a", 0.3972, 0.0498, 0.2046], ["O", "1a", 0.3991, 0.5854, 0.7412], ["O", "1a", 0.4681, 0.2539, 0.6517], ["O", "1a", 0.5394, 0.3214, 0.1374], ["O", "1a", 0.5511, 0.8948, 0.7075], ["O", "1a", 0.5876, 0.7418, 0.3959], ["O", "1a", 0.6492, 0.8204, 0.038], ["O", "1a", 0.6497, 0.4702, 0.2523], ["O", "1a", 0.7075, 0.5522, 0.8935], ["O", "1a", 0.7428, 0.3975, 0.5833], ["O", "1a", 0.7556, 0.973, 0.1536], ["O", "1a", 0.8204, 0.0403, 0.6405], ["O", "1a", 0.8952, 0.708, 0.5486], ["O", "1a", 0.8979, 0.243, 0.0815], ["O", "1a", 0.9717, 0.1525, 0.7528]], "relaxed_in": "r²SCAN+U (U = 2.3 eV on Co and 2.5 eV on Fe)", "starting_structure": "a calculated one from the Alexandria database"}, "ground_state": {"method": "r²SCAN+U", "program": "dft", "energy_above_hull_meV_per_atom": 68, "band_gap_eV": 0.47, "magnetic_order": "ferrimagnetic", "kind_of_order_is_decided_in_this_method": false}, "notes_on_the_results": {"notes": ["The valence top is in the majority spin, and the conduction bottom in the other.", "The remaining notes are on the crystal's structure and ground state.", "The crystal's structure is within 0.1 Å of space group R3.", "The crystal's relaxation began in space group R3 with 36 atoms in the primitive cell, and didn't keep that symmetry.", "The magnetic order is undecided, since the runs disagree on how the lowest states rank.", "Against the structure on which the magnetic orders were first compared, the lowest one's relaxation strains the crystal by up to 2.3% and shifts atoms by up to 0.09 Å."]}, "run_times": {"this_property": ["HSE06 single point with band energies (36 atoms, 3×3×3 k-mesh, bands at 7 k-points, spin-polarised): 4.9 min on 32 vCPUs (Intel Xeon)."]}}